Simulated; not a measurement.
{"formula": "Sm2O2(CN2)", "space_group": "P-3m1", "property": "point defect", "of": {"defect": "S on N's site"}, "method": {"name": "r²SCAN supercell at one k-point, searched from several starting structures in PBEsol, relaxed in VASP, given its energies by single points in our DFT code, corrected for its size, and set against HSE06's band edges", "program": "VASP 6.6.1 for the supercells' structures, with our DFT code for their energies, our DFT code for the band edges and the permittivity, and pydefect 0.10.1 for the correction", "known_error": "Twenty donors' levels were 0.15 eV from measured ones on average, but the seven deeper than 0.1 eV were 0.4 off and the worst 1.4; formation energies were 0.5 eV off for Schottky and Frenkel pairs, nearly all in halides, and a like calculation of neutral oxygen vacancies was 0.8 eV off. All those tests but the oxygen vacancies' had VASP's energies for the supercells, and not our DFT code's. The cells weren't relaxed again in our DFT code, which would usually change the energies only slightly. A capture's relaxation and emission peak are more sensitive to that."}, "notes": ["Charges from +1 to −3 were calculated, in a supercell of 63 atoms whose images lie 10.6 Å apart. There, at one mean-value k-point, away from Γ, VASP relaxed 19 defect structures with PBEsol, and then, with r²SCAN, the best at each charge that the defect held. A relaxation stops, often at its first step in the second functional, once it is predicted to gain under 4 meV more in the first or 8 meV in the second, and that gain is counted. One that runs out of steps may have up to 50 meV left. The size correction (after Kumagai and Oba) uses a static permittivity of 10.5 to 12.1 by axis.", "Aligned by the mean electrostatic potential, HSE06's valence-band top lies 0.54 eV below r²SCAN's, and its conduction-band bottom 0.29 eV above r²SCAN's, whose gap is 4.22 eV with the supercell's settings. The 4f electrons of Sm are held in the core, so any band edge, level or trapping that they would bring is left out. Unless it is said below, a deep level stays put while those edges move, so its depth changes by that edge's shift.", "The competing phases have Sm only as trivalent, so a real phase with another valence could raise the defect's least cost.", "The remaining notes are on the crystal's structure and ground state.", "Sm is calculated as trivalent, with its 4f electrons held in the core, so their moment and levels are left out. Its PAW file is pslibrary's, regenerated with an added f projector that was set by agreement with VASP.", "Sm's empty 4f level may really lie below the conduction band, and narrow the gap.", "The gap in r²SCAN is usually too narrow, unless a real 4f level lies inside it."], "caution": "Some of these results are doubtful; see the notes after them.", "structure": {"cell": {"a": 3.828, "c": 8.269}, "sites": [["Sm", "2d", "1/3", "2/3", 0.3207], ["C", "1a", 0, 0, 0], ["O", "2d", "1/3", "2/3", 0.6031], ["N", "2c", 0, 0, 0.1485]], "relaxed_in": "r²SCAN", "starting_structure": "a calculated one from the Materials Project"}, "values": {"host_band_gap_eV": 5.05, "stable_charges": [1, 0, -1], "further_charges_may_be_stable": true, "transition_levels": [{"charges": "+1/0", "above_valence_band_eV": 2.91, "below_conduction_band_eV": 2.14}, {"charges": "0/-1", "above_valence_band_eV": 2.94, "below_conduction_band_eV": 2.1}], "formation_energy_with_fermi_level_at_valence_band_top_eV": {"+1": 1.53, "0": 4.43, "-1": 7.38}, "formation_energy_with_fermi_level_in_mid_gap_eV": 4.05, "growth_for_these_energies": {"favours_the_defect": "most", "chemical_potentials_from_elements_at_0_K_eV": {"S": -2.97, "N": -1.03}, "in_equilibrium_with": ["elemental C", "N₂ gas at 1000 K and 1 bar", "solid Sm₂O₂S from the Materials Project"]}, "unpaired_electrons": {"+1": 0, "0": 1, "-1": 0}, "capture_of_a_carrier": {"charge_before": 0, "captures": "hole", "zero_phonon_line_eV": 2.91, "relaxation_energy_eV": 1.87, "mean_phonon_energy_meV": 68, "huang_rhys_factor": 27.4, "classical_barrier_to_nonradiative_capture_eV": 0.14, "emission_peak_if_radiative_eV": 1.04, "emission_width_at_300_K_eV": 0.9}}, "ground_state": {"method": "r²SCAN", "program": "our DFT code", "energy_above_hull_meV_per_atom": 0, "magnetic_order_without_4f_moments": "none"}, "notes_on_the_results": {"notes": ["The formation energies and levels are from single points in our DFT code with r²SCAN, at the same k-point, on the structures that VASP relaxed: the perfect cell's and the defect's at charges of +1, 0, −1, −2 and −3. The elements' energies are our DFT code's too, as the chemical potentials are. The structures, the spins, the orbitals that decide which states count and the relaxation that follows a capture are VASP's. So are r²SCAN's own gap and band edges above, and the energy by which the perfect crystal traps a carrier, which therefore compares only roughly with the energies here. Our DFT code holds the 4f electrons of Sm in the core too, with an f projector that was set by agreement with VASP.", "At a charge of +1, it has 1 C at 1.57 Å, where N had 1 C at 1.23 Å. At a charge of 0, with one unpaired electron and 83% of the atoms' spin on one C, one N and one S, it has 1 C at 1.69 Å, where N had 1 C at 1.23 Å, and one C atom has moved 0.8 Å away from the defect's site. At a charge of −1, it has 1 C at 1.83 Å, where N had 1 C at 1.23 Å, and one C atom has moved 1.0 Å away from the defect's site. At a charge of −2, with one unpaired electron and 59% of the atoms' spin on six Sm, it has 1 C at 1.83 Å, where N had 1 C at 1.23 Å, and one C atom has moved 1.0 Å away from the defect's site.", "At a charge of 0 the defect can capture a hole from the valence-band top, which frees 2.91 eV. The atoms then move, by 3.5 amu^½ Å in mass-weighted distance, and give 1.87 eV to phonons, so the emission peaks at 1.04 eV. Of that relaxation, 0.32 eV is the correction for the cell's size, mostly for the ions' polarisation beyond it. The motion and its forces are only those within the cell. By the forces that set off that motion, the phonons' mean energy is 68 meV, and so the Huang–Rhys factor is 27. That makes the band 0.84 eV wide at half its height in the cold, and 0.90 eV at 300 K. The two states' parabolas cross 0.14 eV up, which is the classical barrier to capture without light. Any error in HSE06's gap passes into these energies. Stiff modes rule the phonons' mean energy, so the Huang–Rhys factor is a lower bound. The hole is taken from its band's edge, though by this method it first traps itself in this crystal, by 0.39 eV, which would lower the zero-phonon line by as much. In our tests in GaN, this method's emission peaks were 0.15 to 0.9 eV too low.", "At a charge of −2 the last electron lies on the host, is repelled by the defect, and is bound by less than the conduction-band bottom moves from r²SCAN to HSE06, so that charge isn't counted. Whether a charge more negative than −1 is stable isn't known, since that turns on an energy that this method can't give.", "These numbers aren't settled, and are only for information. With the Fermi level at the valence-band top, the formation energy came out at 12.39 eV at a charge of −2 and 17.48 eV at −3. Counted from the valence-band top, the runs put the level (−1/−2) at 5.01 eV.", "N₂ and O₂ are taken as no richer than at 1000 K and 1 bar, and all else is at 0 K. The supercell's shape and volume were held, and the strain around this S reaches its images, so the formation energies may be too high or too low.", "The charge 0 is stable by only 0.02 eV, which is within this method's error, so it may not be stable at all. Only the nearest neighbours are listed, so longer bonds may be left out. HSE06 often makes so wide a gap too narrow, by a few tenths of an eV or, in the widest, by over 2 eV, so levels may lie further from one edge or both than is given, and one just inside the true gap may be missed. The edges' error also passes into the formation energies of charged states, and of those with a shallow or localised carrier."]}, "run_times": {"this_property": ["Our DFT code, r²SCAN single point (7 atoms, 108 k-points): 4 s on 4 vCPUs (Intel Xeon).", "Our DFT code, HSE06 single point with band energies (7 atoms, 75 k-points, bands at 2 k-points): 15 s on 16 vCPUs (Intel Xeon).", "Our DFT code, r²SCAN single point with band energies (7 atoms, 243 k-points, bands at 4 k-points): 6 s on 4 vCPUs (Intel Xeon).", "Our DFT code, r²SCAN DFPT Γ-point phonons, permittivity and Born charges with their ground state (7 atoms, 108 k-points, 144-point k-mesh for the field's response in a reduced basis, 400-point k-mesh for the sum of the electric susceptibility): 2.1 min on 4 vCPUs (AMD EPYC).", "pydefect, finite-size charge corrections, 25 runs: 2 to 3 s each on 4 vCPUs, summing to 57 s.", "Our DFT code, r²SCAN single point, 6 runs (63 atoms, 1 k-point): from 5 s (charged cell) to 9 s on 16 vCPUs (Intel Xeon), summing to 40 s.", "Its runs, timed or not, include those on the perfect crystal, and any on an element, but not those behind its hull of competing phases."]}}